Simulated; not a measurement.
{"formula": "NaPt3B", "space_group": "P6/mmm", "property": "phonon-limited electrical resistivity", "method": {"name": "Harmonic phonons and their coupling to the electrons by linear response in PBEsol, with spin–orbit coupling, and then the Boltzmann equation, whose result our own script scales to the converged plasma energy", "program": "dft", "known_error": "In our tests on 16 heavy metals it gave 0.6 to 1.3 times the measured resistivities, and typically 0.85 times."}, "notes": ["The mesh of phonons stands for a supercell 11 Å wide. The electrons' smearing of 0.4 eV, with which the phonons were calculated, can hide a weak charge-density wave. For the sums over the Fermi surface, the phonons and their coupling were interpolated onto a much denser mesh.", "The resistivity that is given without an axis is the inverse of the conductivity's mean over directions, the mean free path is a mean too, and the plasma energy a root mean square.", "In our tests on 19 superconductors, which were without spin–orbit coupling, λ in PBEsol missed the value inferred from experiment by a factor of 1.4 on average.", "It's in PBEsol since we don't run r²SCAN's linear response with spin–orbit coupling."], "caution": "Some of these results are doubtful; see the notes after them.", "values": {"resistivity_300K_microohm_cm": 9.2, "resistivity_by_axis_300K_microohm_cm": {"a": 10, "c": 7.5}, "resistivity_rise_300K_percent_per_K": 0.37, "resistivity_77K_microohm_cm": 1.7, "resistivity_of_8nm_wire_along_best_of_three_axes_300K_microohm_cm": 16, "current_weighted_mean_free_path_300K_nm": 15, "drude_lifetime_300K_fs": 20, "electronic_thermal_conductivity_by_wiedemann_franz_300K_W_per_m_K": 80, "plasma_energy_eV": 5.1, "plasma_energy_by_axis_eV": {"a": 4.9, "c": 5.6}, "root_mean_square_fermi_speed_1e6_m_per_s": 0.7, "states_of_both_spins_at_fermi_level_per_eV_per_atom": 0.3, "electron_phonon_coupling_lambda": 0.22, "transport_electron_phonon_coupling": 0.22, "phonon_energy_below_which_half_of_the_transport_coupling_lies_meV": 11, "phonon_energy_below_which_half_of_the_resistivity_at_77K_lies_meV": 10}, "structure": {"cell": {"a": 5.56, "c": 5.523}, "sites": [["Na", "1a", 0, 0, 0], ["Na", "1b", 0, 0, 0.5], ["Pt", "6i", 0.5, 0, 0.2577], ["B", "2c", "1/3", "2/3", 0]], "relaxed_in": "r²SCAN", "starting_structure": "a calculated one from the Materials Project"}, "ground_state": {"method": "r²SCAN", "program": "dft", "energy_above_hull_meV_per_atom": 0, "magnetic_order": "none"}, "notes_on_the_results": {"notes": ["The values aren't for the structure given, but for the one to which it relaxes again in PBEsol without spin–orbit coupling, where its volume is 1.4% smaller.", "In μΩ cm, the resistivity is 1207 times the transport coupling, λ_tr, over the square of the plasma energy in eV, times 0.94 for how fully 300 K excites the phonons, and times 0.98 for the rest: the current favours the states that scatter least, and the bands change within kT of the Fermi level. The rise with temperature and the value at 77 K are by Ziman's formula, which at 77 K lay 10 to 80% above the full Boltzmann equation in our tests.", "The wire is a square one along c, the best of three directions at right angles, whose walls scatter every electron diffusely. Wires in other directions may differ: in our two tests on cubic metals, they gave up to 7% more in NiAl, and about twice as much in ReO₃.", "The mean free path isn't scaled to the converged plasma energy, and its convergence with the mesh for the Fermi surface wasn't checked. With an eighth of the points on the mesh for the Fermi surface, the resistivity comes out 3% lower, and changes by up to 3% along single directions, and the wire's differs by 1%. The full mesh's density of states is within 3% of the converged one. The phonons' own mesh wasn't refined.", "The remaining notes are on the crystal's structure and ground state.", "Learned potentials relaxed some other structures of this formula and put them higher, and DFT didn't calculate them, so one may still be lower."]}, "run_times": {"this_property": ["PBEsol single point, 2 runs (10 atoms): 4 s (4×4×4 k-mesh) and 8 s (9×9×9 k-mesh) on 4 vCPUs (AMD EPYC).", "PBEsol relaxation (10 atoms, 7×7×7 k-mesh, 5 steps): 11 s on 4 vCPUs (AMD EPYC).", "PBEsol+SOC DFPT electron–phonon coupling with its ground state, Boltzmann resistivity and Eliashberg equations (10 atoms, 6×6×6 k-mesh, 2×2×2 q-mesh, 16×16×16 fine k- and q-mesh): 24 min on 60 vCPUs (Intel Xeon).", "Together these used 24 vCPU-hours."]}}